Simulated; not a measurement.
{"formula": "YRhBi", "space_group": "P-62m", "property": "optical response and colour of a metal", "method": {"name": "r²SCAN", "program": "dft", "known_error": "In our tests on 21 metals, its reflectance near 633 nm missed the measured one by 4 percentage points in the median, but by 19 to 28 in copper, TiN and AuAl₂, and in an earlier test by 38 in VN."}, "notes": ["The spectrum is that of independent particles, without local fields or spin–orbit coupling. The free electrons' damping isn't calculated, but taken as 0.1 eV. The transitions between bands are smeared by 0.1 eV, and their lifetimes, which would smooth peaks and dips, are left out.", "A reflectance is a flat surface's at normal incidence, and the colour is that of its mirror reflection in daylight. They and ε are means over polarisations. The film is free-standing and has that mean ε, and the sunlight is AM1.5G. The sphere is far smaller than the wavelength, and a value for a range is a mean over photon energy. The dip is the lowest clear local minimum from 390 to 750 nm, and its place is only rough.", "The lowest plasmon is taken as the first energy at which ε₁ rises through zero with an ε₂ under 2, or under 5 if that zero is sharp. The strongest peak of energy loss can lie far higher. Over 8 eV ε₁ often grazes zero, so the plasmon can be many eV wide, and another zero could have counted. Its energy hasn't been tested against measurement."], "caution": "The crystal's structure or ground state is in some doubt; see the notes after the results.", "structure": {"cell": {"a": 7.619, "c": 3.982}, "sites": [["Y", "3f", 0.3978, 0, 0], ["Rh", "1a", 0, 0, 0], ["Rh", "2d", "1/3", "2/3", 0.5], ["Bi", "3g", 0.7328, 0, 0.5]], "relaxed_in": "r²SCAN", "starting_structure": "a guess, made by putting other elements into another crystal's structure, and relaxing or resizing it with learned potentials"}, "values": {"unscreened_plasma_energy_of_free_electrons_eV": 2.29, "least_unscreened_plasma_energy_over_polarisations_eV": 1.95, "polarisation_of_plasmon_and_onset": "along c", "lowest_plasmon_eV": 14.22, "interband_onset_eV": null, "reflectance_percent": {"450 nm": 48, "550 nm": 43, "633 nm": 44, "650 nm": 45}, "permittivity_at_633_nm": {"ε1": 8.0, "ε2": 13}, "dip_in_reflectance": {"wavelength_nm": 560, "reflectance_percent": 43}, "interband_ε2": {"0.5 eV": 28, "0.75 eV": 35, "1 eV": 18, "1.25 eV": 20, "1.5 eV": 19, "2 eV": 13, "3 eV": 18, "5 eV": 11}, "colour_CIELAB": {"L*": 72, "a*": 2, "b*": -4, "C*": 5}, "sunlight_absorbed_by_an_opaque_piece_percent": 51, "daylight_through_a_10_nm_film_percent": 30, "width_of_hyperbolic_range_eV": 0.0, "absorption_of_a_small_sphere_in_water_um2_per_um3": {"400 to 700 nm": 11, "700 to 1350 nm": 4.7}, "mean_interband_ε2_from_800_to_2500_nm": 25}, "ground_state": {"method": "r²SCAN", "program": "dft", "energy_above_hull_meV_per_atom": 26, "magnetic_order": "none"}, "notes_on_the_results": {"notes": ["The free electrons' plasma energy is 2.29 eV (2.0 across c and 2.8 along c). The plasmon is given for light polarised along c, where the crystal conducts best. That polarisation's ε₁ first rises through zero at 0.33 eV, but with an ε₂ of 37 that is too damped to count as a plasmon. The lowest zero that is sharp, or has little loss, is the plasmon at 14.22 eV.", "Up to 8 eV, the mean ε₂ of the transitions between bands has local peaks of 40 at 0.7 eV and 20 at 2.8 eV. For light polarised along c, the ε₂ of the transitions between bands is already over 1 at 0.3 eV, the lowest energy that is looked at, so no onset is given. A clear window, in which it stays under 1 just above the plasmon, is looked for only where the plasmon lies under 5 eV.", "At 633 nm, by axis, ε is 12 + 14i across c and −0.74 + 13i along c. Depending on the polarisation, it reflects 42% across c and 47% along c, a contrast of 5 points.", "The absorption of a small sphere of it in water has no strong, clear peak between 0.5 and 5 eV, but rises to 45 μm² per μm³ by 5 eV. The sphere's plasmon needs ε₁ near −3.5 and a small ε₂.", "From 1.39 eV to 2.07 eV, ε₁ is negative for one polarisation and positive for another, and that is the widest of several such stretches. But to count as hyperbolic it has to be larger in size than ε₂ in both, and no such range is 0.05 eV wide. Within that stretch it comes nearest at 1.68 eV, where ε is 11 + 20i across c and −1.9 + 17i along c.", "The remaining notes are on the crystal's structure and ground state.", "The crystal lies 26 meV per atom above another structure of this formula, one from our own calculations in space group F-43m."]}, "run_times": {"this_property": ["r²SCAN single point with independent-particle optics (9 atoms, 396 k-points, 153 bands, k·p interpolation between the k-points): 94 s on 4 vCPUs (AMD EPYC)."]}}